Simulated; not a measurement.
{"formula": "Sr3Ag9In2", "space_group": "Immm", "property": "plasma frequency and Fermi velocity", "method": {"name": "r²SCAN", "program": "The DFT code and BoltzTraP2 26.3.1", "known_error": "In our tests on 28 metals, its plasma frequencies missed the measured ones by 13% in the median and were mostly too high, most of all in the magnets Fe and FeSn, at 1.7 and 2.6 times the measured."}, "notes": ["BoltzTraP2 interpolated the bands from 2022 irreducible k-points. The sums over the Fermi surface are at 300 K, without spin–orbit coupling. The plasma frequency is Drude's, unscreened. All electrons are taken to have one mean free path λ, which isn't calculated. Correlations that make electrons heavier are left out."], "structure": {"cell": {"a": 4.733, "b": 9.799, "c": 14.147}, "sites": [["Sr", "2a", 0, 0, 0], ["Sr", "4i", 0, 0, 0.2949], ["Ag", "2d", 0.5, 0, 0.5], ["Ag", "8l", 0, 0.2854, 0.1329], ["Ag", "8l", 0, 0.3571, 0.3322], ["In", "4h", 0, 0.196, 0.5]], "relaxed_in": "r²SCAN", "starting_structure": "a calculated one from the Alexandria database"}, "values": {"plasma_frequency_eV": 4.16, "rms_fermi_velocity_1e5_m_per_s": 5.88, "resistivity_times_mean_free_path_1e-16_ohm_m2": 18.5, "lowest_plasma_frequency_eV": 3.58, "highest_plasma_frequency_eV": 4.92, "resistivity_times_mean_free_path_along_best_axis_1e-16_ohm_m2": 13.8, "resistivity_times_mean_free_path_along_worst_axis_1e-16_ohm_m2": 23.7}, "ground_state": {"method": "r²SCAN", "program": "dft", "energy_above_hull_meV_per_atom": 46, "magnetic_order": "none"}, "notes_on_the_results": {"notes": ["The plasma frequency is 4.92 eV along a, 3.84 along c and 3.58 along b, with a root mean square of 4.16. On their own k-mesh, these sums have 0.45 states per eV and atom at the Fermi level.", "The resistivity times λ is 13.8 × 10⁻¹⁶ Ω m² along a, 21.1 along c and 23.7 along b, with a harmonic mean of 18.5."]}, "run_times": {"this_property": ["r²SCAN single point with band energies, 12 runs (14 atoms, 135 k-points): from 17 s (bands at 54 k-points) to 96 s (bands at 320 k-points) on 16 vCPUs, summing to 9.2 min.", "BoltzTraP2, band interpolation and Boltzmann transport, 5 runs (14 atoms, 8 bands): from 6 s (54 irreducible k-points) to 29 s (2,022 irreducible k-points) on 4 vCPUs (AMD EPYC), summing to 65 s.", "Together these used 2.5 vCPU-hours."]}}